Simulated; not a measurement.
{"formula": "TiPd2Au3", "space_group": "P2_1/m", "property": "electric field gradients and quadrupole couplings", "method": {"name": "r²SCAN", "program": "our DFT code", "known_error": "These runs use's own PAW data, which differ from the ground state's."}, "notes": ["The gradients are for atoms at rest. Vzz is the tensor's principal value of largest size. A coupling is the size of eQVzz/h, for the isotope's tabulated quadrupole moment Q (Stone, IAEA, INDC(NDS)-0833, 2021). A site's number counts its element's sites in the structure's order.", "Spin–orbit coupling is left out, which can move the gradients at and beside Au. In our tests it moved some heavy elements' by next to nothing, and Bi's in Bi₂Se₃ by over half."], "caution": "Some of these results are doubtful; see the notes after them.", "values": {"sites": {"Ti": {"Vzz_1e21_V_per_m2": 1.64, "asymmetry": 0.9, "isotope": "49Ti", "quadrupole_coupling_size_MHz": 9.81, "highest_NQR_line_MHz": 1.92}, "Pd1": {"Vzz_1e21_V_per_m2": -3.77, "asymmetry": 0.35, "isotope": "105Pd", "quadrupole_coupling_size_MHz": 60.2, "highest_NQR_line_MHz": 17.7}, "Pd2": {"Vzz_1e21_V_per_m2": -6.69, "asymmetry": 0.27, "isotope": "105Pd", "quadrupole_coupling_size_MHz": 107, "highest_NQR_line_MHz": 31.6}, "Au1": {"Vzz_1e21_V_per_m2": -3.97, "asymmetry": 0.25, "Vzz_axis": "at 49° to its shortest bond (to Au)", "isotope": "197Au", "quadrupole_coupling_size_MHz": 52.5, "highest_NQR_line_MHz": 26.5}, "Au2": {"Vzz_1e21_V_per_m2": 8.55, "asymmetry": 0.28, "Vzz_axis": "towards a neighbouring Ti", "isotope": "197Au", "quadrupole_coupling_size_MHz": 113, "highest_NQR_line_MHz": 57.3}, "Au3": {"Vzz_1e21_V_per_m2": -11.9, "asymmetry": 0.71, "Vzz_axis": "at 45° to its shortest bond (to Pd)", "isotope": "197Au", "quadrupole_coupling_size_MHz": 158, "highest_NQR_line_MHz": 85.1}}}, "structure": {"cell": {"a": 5.751, "b": 3.896, "c": 8.656, "beta": 91.39}, "sites": [["Ti", "2e", 0.1234, 0.25, 0.2462], ["Pd", "2e", 0.1114, 0.25, 0.9128], ["Pd", "2e", 0.6349, 0.25, 0.5957], ["Au", "2e", 0.1229, 0.25, 0.5823], ["Au", "2e", 0.6274, 0.25, 0.2537], ["Au", "2e", 0.63, 0.25, 0.9131]], "relaxed_in": "r²SCAN", "starting_structure": "a calculated one from the Alexandria database"}, "ground_state": {"method": "r²SCAN", "program": "our DFT code", "energy_above_hull_meV_per_atom": 26, "magnetic_order": "none"}, "notes_on_the_results": {"notes": ["By Löwdin's projections in our DFT code, Au1's d orbitals hold 9.65 electrons, and dxy + dx²−y² − (dxz + dyz)/2 − dz² is −0.02, with z along the axis of Vzz; Au2's d orbitals hold 9.68 electrons, and dxy + dx²−y² − (dxz + dyz)/2 − dz² is +0.06, with z along the axis of Vzz; Au3's d orbitals hold 9.68 electrons, and dxy + dx²−y² − (dxz + dyz)/2 − dz² is −0.03, with z along the axis of Vzz. These counts move charge from anions to cations, so they compare only between sites with like neighbours, and to about 0.03 electron. A positive imbalance makes Vzz more positive, but uneven p orbitals, which aren't counted, often outweigh it.", "The gradient at Pd1 and Pd2 is what is left of large parts that cancel. In our repeats of gradients over 0.3 × 10²¹ V/m² that passed our other checks, our DFT code's and VASP's sizes differed by over a quarter at 3 of 36 sites of Pd.", "The gradient at Au1, Au2 and Au3 is less sure than the known error says. Those of linear gold(I) were 11 to 38% too small, and those of square-planar gold(III) up to 1.9 mm/s off, most of all where the measured one is near zero.", "At Ti, Pd1 and Pd2, a coarser mesh of k-points may change the gradient by up to a quarter, or by 0.04 × 10²¹ V/m² where it is small.", "Where the asymmetry is near 1, Vzz's sign and axis say little."]}, "run_times": {"this_property": ["Our DFT code, r²SCAN single point with electric field gradients (12 atoms, 960 k-points): 45 s on 16 vCPUs (Intel Xeon).", "Our DFT code, r²SCAN single point with electric field gradients on a coarser k-mesh as a check (12 atoms, 432 k-points): 49 s on 4 vCPUs (Intel Xeon).", "Our DFT code, r²SCAN single point (12 atoms, 432 k-points): 33 s on 16 vCPUs (Intel Xeon).", "Together these used 24 vCPU-minutes."]}}